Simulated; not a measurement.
{"formula": "Cs3RbZn2Sn2", "space_group": "Pm", "property": "Bader charges", "method": {"name": "r²SCAN, with Bader's analysis of the density", "program": "our DFT code", "known_error": "In our tests on over 100 crystals, our DFT code's and VASP's mean charges of an element differed by 0.01 e in the median, and by about 0.3 e at most, in perchlorates, where our DFT code's match a calculation with all the electrons."}, "notes": ["A Bader charge is not an oxidation state: in a salt it's usually smaller, and in an alloy it also counts how the atoms share the space.", "Our own script averages the atoms' charges, and gives any maximum of the density on a bond between two like atoms of a non-metal or metalloid to those atoms.", "The values leave out spin–orbit coupling."], "caution": "The crystal's structure or ground state is in some doubt; see the notes after the results.", "values": {"mean_charges_e": {"Cs": 0.67, "Rb": 0.71, "Zn": -0.27, "Sn": -1.09}, "mean_basin_volumes_Å3": {"Cs": 44.2, "Rb": 34.5, "Zn": 32.2, "Sn": 56.2}}, "structure": {"cell": {"a": 6.953, "b": 6.975, "c": 7.579, "beta": 110.71}, "sites": [["Cs", "1a", 0, 0, 0], ["Cs", "1a", 0.3461, 0, 0.6827], ["Cs", "1b", 0.0625, 0.5, 0.3336], ["Rb", "1b", 0.7264, 0.5, 0.6553], ["Zn", "2c", 0.5301, 0.2493, 0.172], ["Sn", "1a", 0.7456, 0, 0.4109], ["Sn", "1b", 0.3289, 0.5, 0.925]], "relaxed_in": "r²SCAN", "starting_structure": "a calculated one from the Open Quantum Materials Database"}, "ground_state": {"method": "r²SCAN", "program": "our DFT code", "energy_above_hull_meV_per_atom": 1, "magnetic_order": "none"}, "notes_on_the_results": {"notes": ["The remaining notes are on the crystal's structure and ground state.", "The crystal's relaxation moved far from the starting structure.", "At its size, the gap in r²SCAN is typically 20 to 40% too narrow, by our tests, and can be under half the real one."]}, "run_times": {"this_property": ["Our DFT code, r²SCAN single point with Bader charges (8 atoms, 120 k-points): 55 s on 4 vCPUs (Intel Xeon)."]}}